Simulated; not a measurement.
{"material": "amorphous In₃₆Zn₃₆Ge₂₈ oxide", "family": "amorphous oxide semiconductors", "design": {"base": "Zn", "second": "Ge", "second_percent": 28, "third": "In", "third_percent": 36, "fourth": null, "fourth_percent": 0}, "nominal_atomic_percent": {"Ge": 11.38, "In": 14.63, "O": 59.35, "Zn": 14.63}, "method": "The learned potential PET-MAD-S 1.6 cooled 6 melts of about 96 atoms (starting temperature 3500 to 3900 K) at 76 to 86 K/ps, with its pressure corrected to DFT's, to 45% of their starting temperature, and then to 300 K in a few ps. r²SCAN+rVV10 then relaxed each glass's atoms and volume at 0 K. Springs kept the hot anions from pairing. So fast a quench leaves more disorder than a real glass has, and the composition may really crystallise or unmix. VASP then calculated the cells in r²SCAN+rVV10 at one k-point, without spin. A cell counts as relaxed if no force is over 0.15 eV/Å. A learned potential proposes how the ions follow a strain or a field, and directions in which it slides are pinned. That can leave one cell's modulus a fifth too high. The moduli are Voigt's averages, an upper bound. Neighbours are counted within 1.32 times the cation's usual distance to its three nearest anions, and their means are over the cations. The mean bond length averages each kind of bond's median. The formation energy is from the elements' crystals and molecules, whose runs had their own cutoff and k-meshes, with no correction. The electrons' responses are plain r²SCAN's. ε∞ is from our DFT code, by perturbation theory on a 3×3×3 mesh, with the cells as VASP had relaxed them. The ions' part of κ is VASP's, with Born charges from a finite field at one k-point. The spectrum is VASP's, of independent electrons on a 3×3×3 mesh, with the empty bands raised by HSE06's shift. Tauc's line is fitted where α is 30,000 to 200,000 per cm, and no gap is given where it ends well below the cells' lowest transitions. The index is at 633 nm, from our DFT code's ε∞, with that spectrum's dispersion.", "check_against_measurements": {"summary": "Against measurements on dense films and bulk glasses of oxides and oxynitrides, this method's mean error, and its root-mean-square error in a change, were: density 1% low and 5% (45 cases); Young's modulus 18% low and 21% (29 cases); index 1% high and 3% (34 cases); dielectric constant κ 3% low and 37% (76 cases); Tauc gap 13% low and 23% (31 cases, and 1 with no value). Over amorphous materials of all sorts, they were 1% high and 2% for 50 bond lengths, and 1% high and 13% for 53 coordination numbers. No formation energy or thermal conductivity was compared. Those cases had ε∞ from VASP's finite field at one k-point, so the index and κ with our DFT code's ε∞ haven't been compared with measurements.", "properties": {"density": {"bar": "met", "least_change_taken_as_resolved": "12%"}, "Young's modulus": {"bar": "missed, with an error in a change of 21% (23% among films), against a bar of 11% and 64% for predicting no change", "least_change_taken_as_resolved": "26%"}, "refractive index": {"bar": "missed, with an error in a change of 4.1% among films, against a bar of 3.5% and 19% for predicting no change", "least_change_taken_as_resolved": "7%"}, "dielectric constant κ": {"bar": "missed, with an error in a change of 37% (45% among films), against a bar of 15% and 90% for predicting no change", "least_change_taken_as_resolved": "57%"}, "mean bond length": {"bar": "missed, with an error in a change of 2.7% among films, against a bar of 2% and 22% for predicting no change", "least_change_taken_as_resolved": "4%"}, "mean coordination number": {"bar": "missed, with an error in a change of 13% (15% among films), against a bar of 10% and 69% for predicting no change", "least_change_taken_as_resolved": "17%"}}}, "density_g_per_cm3": {"mean": 5.785, "standard_error": 0.057, "cells": 6}, "youngs_modulus_gpa": {"mean": 91.834, "standard_error": 4.462, "cells": 6}, "refractive_index": {"mean": 2.036, "standard_error": 0.006, "cells": 4}, "static_dielectric_constant": {"mean": 13.191, "standard_error": 0.49, "cells": 4}, "mean_coordination": {"mean": 4.821, "standard_error": 0.037, "cells": 6}, "mean_bond_length_angstrom": {"mean": 2.009, "standard_error": 0.003, "cells": 6}, "formation_energy_ev_per_atom": {"mean": -1.723, "standard_error": 0.006, "cells": 6}, "reuss_lower_bound_on_youngs_modulus_gpa": 83.074, "neighbours": {"Ge": {"O": {"number": 4.348, "median_distance_angstrom": 1.779}}, "In": {"O": {"number": 5.607, "median_distance_angstrom": 2.155}}, "O": {"Ge": {"number": 0.837, "median_distance_angstrom": 1.779}, "In": {"number": 1.373, "median_distance_angstrom": 2.155}, "Zn": {"number": 1.093, "median_distance_angstrom": 2.0}}, "Zn": {"O": {"number": 4.412, "median_distance_angstrom": 2.0}}}, "notes_on_the_results": {"remarks": ["HSE06's highest filled and lowest empty levels at Γ, which may be a defect's, lie 2.86, 2.84, 2.42, 2.74 eV apart in the cells. It puts the six levels on each side of the gap 1.22 eV further apart, on average, than r²SCAN does.", "No Tauc gap is given, since the fitted line ends below the cells' lowest transitions.", "The cells' own indices are 2.040, 2.050, 2.035, 2.021, and those cells' mean density is 5.846 g/cm³."]}, "run_times": ["r²SCAN response to a field in our DFT code, 4 runs (96 atoms): 26 to 30 s each on one H100."]}